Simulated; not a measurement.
{"formula": "AsS5Cl", "space_group": "P1", "property": "Bader charges", "method": {"name": "r²SCAN+rVV10, with Bader's analysis of the density", "program": "our DFT code", "known_error": "In our tests on over 100 crystals, our DFT code's and VASP's mean charges of an element differed by 0.01 e in the median, and by about 0.3 e at most, in perchlorates, where our DFT code's match a calculation with all the electrons."}, "notes": ["Sites are numbered by element in the order of the structure's list, and are given only where an element's atoms differ by 0.05 e or more.", "A Bader charge is not an oxidation state: in a salt it's usually smaller, and in an alloy it also counts how the atoms share the space.", "Our own script averages the atoms' charges, and gives any maximum of the density on a bond between two like atoms of a non-metal or metalloid to those atoms.", "The remaining notes are on the crystal's structure and ground state.", "The gap in r²SCAN+rVV10 is typically 20 to 30% too narrow, by our tests."], "caution": "The crystal's structure or ground state is in some doubt; see the notes after the results.", "structure": {"cell": {"a": 4.901, "b": 6.178, "c": 6.682, "alpha": 96.63, "beta": 98.71, "gamma": 112.63}, "sites": [["As", "1a", 0, 0, 0], ["S", "1a", 0.1611, 0.6995, 0.9905], ["S", "1a", 0.1903, 0.6345, 0.5023], ["S", "1a", 0.24, -0.0195, 0.5116], ["S", "1a", 0.88, -0.0081, 0.3185], ["S", "1a", 0.9153, 0.5039, 0.7062], ["Cl", "1a", 0.4576, 0.2944, 0.0958]], "relaxed_in": "r²SCAN+rVV10", "starting_structure": "a calculated one from the Alexandria database"}, "values": {"mean_charges_e": {"As": 0.98, "S": -0.1, "Cl": -0.48}, "charges_of_unlike_sites_e": {"S1": -0.26, "S2": 0.01, "S3": 0.0, "S4": -0.27, "S5": 0.01}, "mean_basin_volumes_Å3": {"As": 22.4, "S": 25.7, "Cl": 30.4}}, "ground_state": {"method": "r²SCAN+rVV10", "program": "our DFT code", "energy_above_hull_meV_per_atom": 30, "magnetic_order": "none"}, "notes_on_the_results": {"notes": ["The remaining notes are on the crystal's structure and ground state.", "The crystal's relaxation moved far from the starting structure."]}, "run_times": {"this_property": ["Our DFT code, r²SCAN+rVV10 single point with Bader charges (7 atoms, 240 k-points): 11 s on 16 vCPUs (Intel Xeon)."]}}